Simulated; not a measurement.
{"material": "amorphous Al₅₆Si₂₃Ca₂₁ oxide", "nominal_atomic_percent": {"Al": 22.31, "Ca": 8.37, "O": 60.16, "Si": 9.16}, "how_its_cells_were_made": "The learned potential PET-MAD-S 1.6 cooled 6 melts of about 98 atoms (starting temperature 3500 to 4300 K) at 78 to 95 K/ps, with its pressure corrected to DFT's, to 45% of their starting temperature, and then to 300 K in a few ps. VASP, in r²SCAN+rVV10 without spin, then relaxed each glass's atoms and volume at 0 K. Springs kept the hot anions from pairing. So fast a quench leaves more disorder than a real glass has, and the composition may really crystallise or unmix.", "cell": "Number 2 of 6. One cell's values scatter about the glass's.", "atoms_in_the_cell": {"Al": 22, "Ca": 8, "O": 59, "Si": 9}, "structure": {"method": "A learned potential's quench, last relaxed in r²SCAN+rVV10 by our DFT code.", "cubic_cell_side_angstrom": 10.479, "positions_angstrom": {"Al": [[9.55, 3.95, 6.16], [4.87, 2.08, 8.34], [3.08, 5.96, 1.79], [10.03, 6.7, 8.06], [8.18, 5.1, 2.02], [7.71, 9.3, 7.88], [9.7, 2.9, 3.43], [1.69, 4.69, 4.26], [3.64, 2.36, 3.01], [1.2, 1.2, 1.4], [0.77, 4.04, 8.53], [0.98, 4.19, 1.25], [3.94, 8.26, 1.03], [8.62, 10.48, 5.28], [5.38, 10.33, 2.39], [0.56, 0.35, 4.08], [3.26, 9.82, 4.11], [3.12, 3.06, 10.42], [7.93, 9.67, 2.28], [6.35, 7.17, 1.36], [6.44, 4.2, 6.35], [7.9, 6.53, 6.58]], "Ca": [[6.67, 2.25, 4.06], [0.57, 7.93, 2.26], [5.42, 5.25, 9.16], [4.82, 7.08, 5.76], [6.6, 2.29, 0.59], [9.74, 1.09, 8.59], [2.42, 2.03, 6.31], [2.01, 7.89, 9.01]], "O": [[2.36, 7.48, 0.94], [7.08, 0.7, 2.33], [1.19, 3.33, 10.08], [4.82, 3.21, 9.95], [2.76, 3.32, 4.18], [0.04, 3.94, 4.62], [5.68, 4.55, 4.81], [9.42, 5.66, 6.6], [8.47, 7.7, 7.7], [0.78, 10.33, 2.44], [1.19, 5.82, 8.26], [8.19, 3.57, 2.9], [10.42, 9.8, 5.35], [2.52, 3.95, 7.66], [3.13, 1.84, 8.99], [2.04, 8.5, 4.58], [8.72, 2.56, 10.01], [7.48, 7.08, 5.0], [9.75, 4.74, 1.02], [0.72, 7.9, 7.06], [8.84, 6.67, 2.69], [4.61, 1.03, 6.74], [8.59, 0.03, 7.02], [6.41, 8.73, 2.22], [6.51, 5.73, 2.53], [6.45, 5.79, 7.11], [2.18, 5.68, 5.64], [5.08, 3.43, 2.56], [4.54, 9.31, 5.23], [5.8, 0.72, 9.02], [0.04, 3.01, 7.29], [3.86, 9.22, 2.5], [10.16, 7.64, 9.68], [4.0, 5.86, 3.33], [9.49, 1.32, 4.25], [5.18, 8.69, 10.29], [8.51, 9.15, 3.88], [2.78, 4.6, 0.78], [1.07, 0.56, 10.25], [4.7, 6.62, 0.97], [4.92, 0.55, 0.84], [5.51, 3.44, 7.53], [8.22, 9.61, 9.51], [1.43, 5.44, 2.64], [3.65, 6.48, 7.73], [6.8, 0.33, 5.22], [7.92, 3.42, 5.87], [0.41, 2.64, 2.14], [10.22, 7.38, 4.62], [7.4, 4.61, 0.33], [1.4, 0.34, 7.69], [9.2, 9.01, 1.28], [7.62, 7.23, 0.16], [6.11, 9.15, 7.17], [9.55, 4.91, 8.96], [2.8, 2.01, 1.45], [2.19, 0.72, 4.51], [4.58, 0.96, 3.55], [3.3, 9.87, 9.42]], "Si": [[2.16, 0.54, 9.05], [4.9, 10.23, 9.93], [0.72, 8.36, 5.53], [2.48, 5.5, 7.22], [5.52, 10.28, 6.13], [8.86, 4.14, 10.2], [8.8, 8.32, 10.33], [5.29, 4.89, 3.28], [8.7, 7.5, 4.05]]}}, "density": {"method": "The volume that VASP's r²SCAN+rVV10 gave after the learned potential's quench.", "known_error": "It was 4% from the measured density (root mean square) in 45 oxide glasses and dense films.", "g_per_cm3": 3.05}, "thermal_conductivity": {"method": "Calculated by the harmonic theory of Allen and Feldman, in r²SCAN+rVV10 without spin, by our plane-wave PAW DFT code. That relaxed the cell's atoms again at its volume, to 0.003 eV/Å, and found its force constants by perturbation theory, at 500 eV and Γ. They were interpolated to 4×4×4 wavevectors, with the long-ranged forces of the Born charges. A mode's diffusivity sums its couplings to the others by the heat flux, and we gave that sum's delta function a Gaussian's standard deviation of 1.4 meV, which is four spacings of the lower half of the modes. The modes have Bose–Einstein statistics, and the structure is frozen at every temperature. Anharmonicity, the long free paths of sound waves, any electrons' heat and a film's interfaces are left out.", "known_error": "It usually reads low, and it failed its check on films. For about 55 bulk oxide glasses at room temperature, it gave a median 0.8 of the measured value, and 0.65 to 1.1 for eight in ten. About a quarter of those were measured as diffusivities, which we multiplied by our own heat capacities. For 19 oxide and nitride films the median was 0.8 too, but that range was 0.5 to 1.6, and it predicted the changes between one laboratory's films no better than assuming none. In–Zn and In–Ga–Zn oxides read 0.45 to 0.75, and no oxide of Hf or Zr could be checked. Other temperatures are nearly unchecked, and the cold values can be much lower still, as Si₃N₄'s was at 100 K.", "cautions": ["Some of these results are doubtful; see the notes after them."], "at_300_k_w_per_m_k": 1.12, "along_x_y_and_z_at_300_k_w_per_m_k": [1.13, 1.04, 1.18], "by_temperature_w_per_m_k": {"100 K": 0.507, "150 K": 0.74, "200 K": 0.908, "250 K": 1.03, "300 K": 1.12, "400 K": 1.23, "500 K": 1.3, "600 K": 1.34}, "notes_on_the_results": {"cautions": ["In this cell, halving or doubling the Gaussian changes the value at 100 K by 12%."]}}, "dielectric_response": {"method": "Perturbation theory in r²SCAN+rVV10 by our DFT code, on a shifted 2×2×2 mesh, with the ions' part from the harmonic modes at Γ. One soft mode can dominate that part in a cell.", "known_error": "These weren't themselves checked against measurements. In 356 oxide cells both constants were a median 2% above those of a method in VASP, whose static constant erred by about 25% against measured oxides. That one was 1.6 to 1.8 times too high for five of nine films with much La or Zr, and only 0.4 to 0.6 of the four highest measured constants, those of Nb₂O₅, SrTa₂O₆, LaLuO₃ and a bismuth borate.", "electronic_dielectric_constant": 2.78, "static_dielectric_constant": 11.1, "mean_born_charges_e": {"Al": 2.72, "Ca": 2.42, "O": -1.81, "Si": 3.04}}, "run_times": ["r²SCAN+rVV10 relaxation, perturbation theory with a field and Allen–Feldman sums in our DFT code (98 atoms): 313 s on 16 vCPUs (AMD EPYC)."]}